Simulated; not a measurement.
{"formula": "YMgInS4", "space_group": "Imma", "property": "Seebeck coefficient against doping and temperature", "of": {"carriers": "holes"}, "method": {"name": "Boltzmann equation at a constant relaxation time, on r²SCAN's bands with spin–orbit coupling", "program": "The DFT code and BoltzTraP2 26.3.1", "known_error": "In our only tests with gaps over 1 eV in r²SCAN, on three oxides and TiCoSb, whose gaps reach 2.2 eV, it fell short of all 14 measured coefficients, typically by a third."}, "notes": ["BoltzTraP2 interpolated the bands from 121 k-points that symmetry leaves distinct, and misses further points near the edges by about 3 meV.", "Each mass is that of one parabolic band with as many holes and the same conductivity or Seebeck coefficient.", "The values without an axis are for grains of all orientations side by side.", "While one sign of carrier conducts, the coefficient depends on how the relaxation time changes with energy, and not on its length. The second set of values has scattering in proportion to the density of states, which in doped crystals missed measurements by more, nearly always falling short, and sometimes had the wrong sign.", "Doping only moves the Fermi level in the static crystal's bands, which is crude at 10²¹ per cm³. Phonon drag and polarons are left out, and whether the crystal can be so doped or so heated isn't calculated.", "The remaining notes are on the crystal's structure and ground state.", "The gap in r²SCAN is typically 20 to 30% too narrow, by our tests."], "caution": "Some of these results are doubtful; see the notes after them.", "structure": {"cell": {"a": 7.718, "b": 7.772, "c": 10.917}, "sites": [["Y", "4a", 0, 0, 0], ["Mg", "4c", 0.25, 0.25, 0.25], ["In", "4e", 0, 0.25, 0.6317], ["S", "8h", 0, 0.0213, 0.2485], ["S", "8i", 0.2446, 0.25, 0.0089]], "relaxed_in": "r²SCAN", "starting_structure": "a calculated one from the Alexandria database"}, "values": {"net_doping_per_cm3": [1e+18, 1e+19, 1e+20, 1e+21], "seebeck_coefficient_microvolt_per_K": {"300 K": [582, 387, 208, 83], "600 K": [701, 503, 309, 138], "900 K": [737, 557, 361, 174]}, "seebeck_coefficient_with_scattering_by_density_of_states_microvolt_per_K": {"300 K": [470, 279, 126, 43], "600 K": [606, 409, 222, 77], "900 K": [262, 471, 282, 110]}, "seebeck_coefficient_by_axis_microvolt_per_K": {"a": {"300 K": [599, 403, 222, 90], "600 K": [719, 521, 326, 150], "900 K": [751, 573, 376, 186]}, "b": {"300 K": [576, 380, 200, 78], "600 K": [691, 493, 300, 133], "900 K": [732, 550, 354, 169]}, "c": {"300 K": [576, 382, 205, 81], "600 K": [694, 497, 303, 131], "900 K": [730, 549, 353, 165]}}, "conductivity_over_relaxation_time_1e18_per_ohm_m_s": {"300 K": [0.022, 0.22, 2.1, 20], "600 K": [0.02, 0.2, 2.0, 19], "900 K": [0.018, 0.18, 1.8, 16]}, "conductivity_over_relaxation_time_by_axis_1e18_per_ohm_m_s": {"a": {"300 K": [0.017, 0.17, 1.8, 20], "600 K": [0.018, 0.18, 1.8, 19], "900 K": [0.018, 0.18, 1.8, 17]}, "b": {"300 K": [0.024, 0.24, 2.3, 19], "600 K": [0.021, 0.21, 2.0, 18], "900 K": [0.018, 0.18, 1.7, 16]}, "c": {"300 K": [0.024, 0.24, 2.3, 21], "600 K": [0.021, 0.21, 2.1, 19], "900 K": [0.018, 0.18, 1.8, 16]}}, "undoped_seebeck_coefficient_microvolt_per_K": {"600 K": -701, "900 K": -466}, "undoped_seebeck_coefficient_with_scattering_by_density_of_states_microvolt_per_K": {"600 K": -986, "900 K": -653}, "undoped_seebeck_coefficient_by_axis_microvolt_per_K": {"a": {"600 K": -756, "900 K": -486}, "b": {"600 K": -663, "900 K": -450}, "c": {"600 K": -676, "900 K": -458}}, "undoped_conductivity_over_relaxation_time_1e18_per_ohm_m_s": {"600 K": 5.8e-05, "900 K": 0.0051}, "undoped_conductivity_over_relaxation_time_by_axis_1e18_per_ohm_m_s": {"a": {"600 K": 6.1e-05, "900 K": 0.0056}, "b": {"600 K": 5.4e-05, "900 K": 0.0048}, "c": {"600 K": 5.7e-05, "900 K": 0.0051}}, "undoped_carriers_of_each_sign_per_cm3": {"600 K": 440000000000000.0, "900 K": 4.2e+16}, "fermi_level_below_the_valence_band_top_eV": {"300 K": [-0.1, -0.04, 0.03, 0.16], "600 K": [-0.27, -0.15, -0.03, 0.14], "900 K": [-0.47, -0.29, -0.11, 0.1]}, "conductivity_mass_in_electron_masses": {"300 K": [1.3, 1.3, 1.3, 1.4], "600 K": [1.4, 1.4, 1.4, 1.5], "900 K": [1.6, 1.6, 1.6, 1.7]}, "seebeck_mass_in_electron_masses": {"300 K": [2.0, 2.0, 2.2, 2.9], "600 K": [2.5, 2.5, 2.5, 2.7], "900 K": [2.5, 2.5, 2.5, 2.5]}, "highest_power_factor_over_relaxation_time_1e10_W_per_m_K2_s": {"300 K": 14, "600 K": 35, "900 K": 49}, "doping_at_that_power_factor_per_cm3": {"300 K": 1e+21, "600 K": 9e+20, "900 K": 1e+21}, "seebeck_coefficient_at_that_power_factor_microvolt_per_K": {"300 K": 85, "600 K": 143, "900 K": 174}, "with_a_coefficient_of_at_least_100_microvolt_per_K": {"highest_power_factor_over_relaxation_time_1e10_W_per_m_K2_s": {"300 K": 13}, "doping_at_that_power_factor_per_cm3": {"300 K": 7e+20}, "seebeck_coefficient_at_that_power_factor_microvolt_per_K": {"300 K": 101}}, "gap_of_these_bands_eV": 1.17}, "ground_state": {"method": "r²SCAN", "program": "dft", "energy_above_hull_meV_per_atom": 28, "magnetic_order": "none"}, "notes_on_the_results": {"notes": ["The undoped crystal's own electrons and holes change the coefficient by 10 μV/K or more up to 10¹⁸ per cm³ at 900 K, and the second set's often at heavier doping and lower temperature too. Those values hang on the gap, and on giving electrons and holes the same relaxation time. r²SCAN usually makes a gap too narrow. HSE06 gives these bands a gap of 1.69 eV.", "The bands have a gap of 1.17 eV, against a gap of 1.20 eV without spin–orbit coupling.", "Within 0.3 eV of their top, the valence bands have maxima at Γ (one valley), at Γ (one valley, 0.04 eV lower) and at Γ (one valley, 0.13 eV lower).", "The undoped values hang on the gap, and the coefficient above all on the assumption that electrons and holes have the same relaxation time. At 600 and 900 K they hold only for a perfect crystal, since a real one's defects can outnumber so few carriers. At 600 K the coefficient can be tens of μV/K off, since the sums count no state over 18 kT from the Fermi level. At 300 K the gap is too wide for the sums to give them.", "The highest power factor is sought among the dopings of 10¹⁷ to 10²¹ per cm³ that give the coefficient the carriers' own sign, and leave the Fermi level within 0.5 eV of the gap. At 900 K it is still rising at one of those limits. At 300 K its coefficient is under 100 μV/K in size, so the carriers' own conduction of heat would leave a poor thermoelectric."]}, "run_times": {"this_property": ["r²SCAN+SOC single point with band energies, 3 runs (14 atoms, 3×3×3 k-mesh): from 12 s (bands at 27 k-points) to 25 s (bands at 31 k-points) on 16 vCPUs, summing to 55 s.", "BoltzTraP2, band interpolation and Boltzmann transport (14 atoms, 12 bands, 121 irreducible k-points): 4 s on 4 vCPUs (Intel Xeon).", "BoltzTraP2, band interpolation and search for valleys (14 atoms, 12 bands, 121 irreducible k-points): 2 s on 4 vCPUs (Intel Xeon).", "Together these used 15 vCPU-minutes."]}}